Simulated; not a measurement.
{"formula": "AcFePH", "space_group": "P4/nmm", "property": "optical response and colour of a metal", "method": {"name": "r²SCAN", "program": "dft", "known_error": "In our tests on 21 metals, its reflectance near 633 nm missed the measured one by 4 percentage points in the median, but by 19 to 28 in copper, TiN and AuAl₂, and in an earlier test by 38 in VN."}, "notes": ["The spectrum is that of independent particles, without local fields or spin–orbit coupling. The free electrons' damping isn't calculated, but taken as 0.1 eV. The transitions between bands are smeared by 0.1 eV, and their lifetimes, which would smooth peaks and dips, are left out.", "A reflectance is a flat surface's at normal incidence, and the colour is that of its mirror reflection in daylight. They and ε are means over polarisations. The film is free-standing and has that mean ε, and the sunlight is AM1.5G. The sphere is far smaller than the wavelength, and a value for a range is a mean over photon energy. The dip is the lowest clear local minimum from 390 to 750 nm, and its place is only rough.", "These are the figures of the magnetic order that is given, and can change much with that order. The plasma energy and colour can be far off if the moments are false.", "The remaining notes are on the crystal's structure and ground state.", "In square sheets of Fe in tetrahedra, r²SCAN gives moments that are too large, and often a gap. Real crystals with such sheets are mostly metals, with smaller moments or, as in FeSe and LiFeAs, no magnetic order.", "r²SCAN can give a metal moments that are too large, or that the real one lacks, and can choose the wrong order.", "r²SCAN puts the magnetic metals Cr, Fe and Co too low in energy beside many of their compounds, so this crystal's energy above the hull may be too high."], "caution": "Some of these results are doubtful; see the notes after them.", "values": {"unscreened_plasma_energy_of_free_electrons_eV": null, "polarisation_of_plasmon_and_onset": "none, as they are those of the mean ε", "lowest_plasmon_eV": null, "interband_onset_eV": null, "reflectance_percent": {"450 nm": 33, "550 nm": 37, "633 nm": 40, "650 nm": 42}, "permittivity_at_633_nm": {"ε1": 6.6, "ε2": 12}, "dip_in_reflectance": {"wavelength_nm": 440, "reflectance_percent": 33}, "interband_ε2": {"0.5 eV": 18, "0.75 eV": 13, "1 eV": 8.8, "1.25 eV": 9.4, "1.5 eV": 12, "2 eV": 12, "3 eV": 9.3, "5 eV": 7.3}, "colour_CIELAB": {"L*": 68, "a*": 0, "b*": 5, "C*": 5}, "sunlight_absorbed_by_an_opaque_piece_percent": 61, "daylight_through_a_10_nm_film_percent": 38, "width_of_hyperbolic_range_eV": 0.0, "absorption_of_a_small_sphere_in_water_um2_per_um3": {"400 to 700 nm": 13, "700 to 1350 nm": 4.2}, "mean_interband_ε2_from_800_to_2500_nm": 12}, "structure": {"origin_choice": 2, "cell": {"a": 3.936, "c": 8.998}, "sites": [["Ac", "2c", 0.25, 0.25, 0.3166], ["Fe", "2a", 0.75, 0.25, 0], ["P", "2c", 0.25, 0.25, 0.8415], ["H", "2b", 0.75, 0.25, 0.5]], "relaxed_in": "r²SCAN", "starting_structure": "a calculated one from the Alexandria database"}, "ground_state": {"method": "r²SCAN", "program": "dft", "energy_above_hull_meV_per_atom": 43, "magnetic_order": "ferromagnetic", "kind_of_order_is_decided_in_this_method": false}, "notes_on_the_results": {"notes": ["In this method it is a semimetal, whose few free carriers depend on how the Fermi level is smeared. Their plasma energy comes out about 1.2 eV (1.3 across c and 1.0 along c), which is too rough to count as a value, and the plasmon gets none either.", "Up to 8 eV, the mean ε₂ of the transitions between bands has local peaks of 15 at 1.8 eV, 11 at 3.6 eV and 8.0 at 7.4 eV. It is already over 1 at 0.3 eV, the lowest energy that is looked at, so no onset is given.", "At 633 nm, depending on the polarisation, it reflects 42% across c and 38% along c, a contrast of 4 points.", "The absorption of a small sphere of it in water has no strong, clear peak between 0.5 and 5 eV, but rises to 47 μm² per μm³ by 5 eV. The sphere's plasmon needs ε₁ near −3.5 and a small ε₂.", "From 7.41 eV to 7.52 eV, ε₁ is negative for one polarisation and positive for another. But to count as hyperbolic it has to be larger in size than ε₂ in both, and no such range is 0.05 eV wide. Within that stretch it comes nearest at 7.45 eV, where ε is −0.34 + 8.2i across c and 0.28 + 7.4i along c.", "The remaining notes are on the crystal's structure and ground state.", "The magnetic order is undecided, since the lowest states are too close to rank with confidence."]}, "run_times": {"this_property": ["r²SCAN single point with independent-particle optics (8 atoms, 648 k-points, 76 empty bands, k·p interpolation between the k-points, spin-polarised): 41 min on 4 vCPUs (Intel Xeon)."]}}